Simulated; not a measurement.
{"formula": "Ca3SiO5", "space_group": "R3m", "property": "point defect", "of": {"defect": "O vacancy", "site": ["O", "3a", 0, 0, 0.945]}, "method": {"name": "HSE06 supercell at one k-point, with the atoms held where r²SCAN left them after a search in PBEsol, and corrected for its size", "program": "VASP 6.6.1, with our DFT code for the band gap and the permittivities, and pydefect 0.10.1 for the correction", "known_error": "Seven anion vacancies' levels were 0.5 eV from measured ones on average."}, "notes": ["Charges from +2 to 0 were calculated, in a supercell of 108 atoms whose images lie 11.7 Å apart. There, at one mean-value k-point, away from Γ, VASP relaxed seven defect structures with PBEsol, and then, with r²SCAN, the best at each charge that the defect held. A relaxation stops, often at its first step in the second functional, once it is predicted to gain under 4 meV more in the first or 8 meV in the second, and that gain is counted. One that runs out of steps may have up to 50 meV left. The size correction (after Kumagai and Oba) uses a static permittivity of 8.9 to 10.8 by axis. Of three sites it is on the one that is lowest at a charge of +2, by 0.30 and 0.38 eV in PBEsol. Its other charges were started only there, and on another site its levels may differ. Of the nine sites that O has, only three were calculated.", "The remaining notes are on the crystal's structure and ground state.", "The gap in r²SCAN is typically 20 to 30% too narrow, by our tests."], "caution": "Some of these results are doubtful; see the notes after them.", "structure": {"cell": {"a": 7.118, "c": 25.142}, "sites": [["Ca", "9b", 0.1505, 0.8495, 0], ["Ca", "9b", 0.1663, 0.8337, 0.7769], ["Ca", "9b", 0.1828, 0.8172, 0.5547], ["Si", "3a", 0, 0, 0.2239], ["Si", "3a", 0, 0, 0.4379], ["Si", "3a", 0, 0, 0.6587], ["O", "3a", 0, 0, 0.059], ["O", "3a", 0, 0, 0.1595], ["O", "3a", 0, 0, 0.3721], ["O", "3a", 0, 0, 0.5928], ["O", "3a", 0, 0, 0.8294], ["O", "3a", 0, 0, 0.945], ["O", "9b", 0.1239, 0.8761, 0.6815], ["O", "9b", 0.125, 0.875, 0.4599], ["O", "9b", 0.208, 0.792, 0.9109]], "relaxed_in": "r²SCAN", "starting_structure": "a calculated one from the Materials Project"}, "values": {"host_band_gap_eV": 4.82, "stable_charges": [2, 1, 0], "further_charges_may_be_stable": true, "transition_levels": [{"charges": "+2/+1", "above_valence_band_eV": 3.27, "below_conduction_band_eV": 1.55}, {"charges": "+1/0", "above_valence_band_eV": 4.35, "below_conduction_band_eV": 0.47}]}, "ground_state": {"method": "r²SCAN", "program": "our DFT code", "energy_above_hull_meV_per_atom": 52, "magnetic_order": "none"}, "notes_on_the_results": {"notes": ["The perfect crystal gains by a distortion that a defect or a carrier set off in another calculation, so it is probably unstable at 0 K, and these numbers are for the undistorted form.", "VASP then ran HSE06 on three of the defect's structures and on the perfect cell, with the atoms held. Those are the states that were stable in r²SCAN or might become so, and the hybrid hasn't tested any other charge. The valence-band top is the perfect cell's highest level, moved by r²SCAN's step from its k-point to the true top, and the gap of 4.8 eV is HSE06's by our DFT code.", "As the Fermi level rises through the gap, the defect's charge goes from +2 to +1, then 0. (+2/+1) lies 3.27 eV above the valence-band top and 1.55 eV below the conduction-band bottom. (+1/0) lies 4.35 eV above the valence-band top and 0.47 eV below the conduction-band bottom. No negative state was found to be stable in the gap.", "Counting from the valence-band top, the study from r²SCAN's energies, in the same gap, has (+2/+1) at 3.20 eV; (+1/0) at 4.32 eV.", "At a charge of +2, its 6 nearest Ca (at first 2.31 to 2.34 Å away) move about 0.2 Å outwards, and its 3 nearest O (at first 2.70 Å away) move about 0.2 Å inwards. At a charge of +1, with one unpaired electron and 72% of the atoms' spin on six Ca, its 6 nearest Ca (at first 2.31 to 2.34 Å away) move about 0.1 Å outwards, and its 3 nearest O (at first 2.70 Å away) move about 0.05 Å inwards. At a charge of 0, its 6 nearest Ca (at first 2.31 to 2.34 Å away) move about 0.05 Å outwards, and its 3 nearest O (at first 2.70 Å away) move by under 0.05 Å on average.", "No run was made at a negative charge, since the search stops where PBEsol shows no level of the defect's own for more electrons, so such a state isn't ruled out.", "HSE06 often makes so wide a gap too narrow, by a few tenths of an eV or, in the widest, by over 2 eV, so levels may lie further from one edge or both than is given, and one just inside the true gap may be missed.", "The remaining notes are on the crystal's structure and ground state.", "Another structure of this formula, one from the Materials Project in space group P-1, lies 36 meV per atom below the crystal."]}, "run_times": {"this_property": ["Our DFT code, r²SCAN single point (27 atoms, 25 k-points): 12 s on 4 vCPUs (AMD EPYC).", "Our DFT code, HSE06 single point (27 atoms, 16 k-points): 40 s on 16 vCPUs (AMD EPYC).", "Our DFT code, r²SCAN single point with band energies (27 atoms, 4×4×4 k-mesh, bands at 4 k-points): 22 s on 4 vCPUs (AMD EPYC).", "Our DFT code, r²SCAN DFPT Γ-point phonons, permittivity and Born charges with their ground state (27 atoms, 25 k-points, further k-points of its own for the field's response): 68 s on 16 vCPUs (AMD EPYC).", "pydefect, finite-size charge corrections, 9 runs: 2 to 3 s each on 4 vCPUs, summing to 22 s.", "Its runs, timed or not, include those on the perfect crystal, and the semilocal search for the defect's structures."]}}